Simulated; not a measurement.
{"formula": "SOCl2", "space_group": "P2_1/c", "property": "spin–orbit splittings at the band edges", "method": {"name": "r²SCAN with spin–orbit coupling", "program": "dft", "known_error": "In our tests on 11 semiconductors with no atom heavier than tellurium, r²SCAN's split-off energies were typically 5% under the measured ones (in Carrier and Wei, arXiv:cond-mat/0403409), while its gaps are usually too narrow, and its spin splittings have had only one test against measurement (Sakano et al., arXiv:1205.3005)."}, "notes": ["The bands, and so the gap, were made self-consistent with spin–orbit coupling, with no atom moved.", "The crystal has an inversion, which with time reversal keeps every level twofold, so no band's spins are split.", "Coordinates of k are in the reciprocal axes of the conventional cell.", "The remaining notes are on the crystal's structure and ground state.", "In a crystal of molecules, the gap in r²SCAN+rVV10 was typically 35 to 45% narrower than by G₀W₀ in our tests."], "values": {"r²SCAN_gap_without_the_coupling_eV": 3.89, "r²SCAN_gap_with_the_coupling_eV": 3.88, "valence_top_at": "near k = (0.13, 0.29, −0.17)", "conduction_bottom_at": "near k = (0, 0.25, 0)", "valence_spin_splitting_meV": 0, "valence_spin_splitting_coefficient_α_eV_Å": 0, "conduction_spin_splitting_meV": 0, "conduction_spin_splitting_coefficient_α_eV_Å": 0}, "structure": {"cell": {"a": 8.696, "b": 5.747, "c": 7.446, "beta": 100.2}, "sites": [["S", "4e", 0.1621, 0.0576, 0.2582], ["Cl", "4e", 0.2532, 0.7345, 0.9108], ["Cl", "4e", 0.3761, 0.2075, 0.2329], ["O", "4e", 0.0908, 0.2044, 0.3782]], "relaxed_in": "r²SCAN+rVV10", "starting_structure": "a calculated one from the Materials Project"}, "ground_state": {"method": "r²SCAN+rVV10", "program": "dft", "energy_above_hull_meV_per_atom": 0, "magnetic_order": "none"}, "notes_on_the_results": {"notes": ["Without the coupling, neither edge is a threefold level that lies clear of the other bands, so no split-off energy is given."]}, "run_times": {"this_property": ["r²SCAN single point (16 atoms, 24 k-points): 8 s on 4 vCPUs (AMD EPYC).", "r²SCAN single point (16 atoms, 120 k-points): 7 s on 16 vCPUs (AMD EPYC).", "r²SCAN single point with band energies, 2 runs (16 atoms, 24 k-points): 8 s (bands at 85 k-points) and 26 s (bands at 78 k-points) on 16 vCPUs.", "r²SCAN single point with band energies (16 atoms, 24 k-points, bands at 15 k-points): 10 s on 4 vCPUs (AMD EPYC).", "r²SCAN+SOC single point with band energies (16 atoms, 24 k-points, with a search for the band edges over many further k-points): 12 s on 16 vCPUs (AMD EPYC).", "Together these used 15 vCPU-minutes."]}}